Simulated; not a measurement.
{"formula": "TaRhCuGa", "space_group": "F-43m", "property": "refractive index and optical absorption", "method": {"name": "r²SCAN by independent particles, moved to HSE06's gap, without excitons, local fields, phonons or spin–orbit coupling", "program": "dft", "known_error": "In our tests on 54 crystals with direct gaps over 1.2 eV, it missed the refractive index measured below the gap by 3% on average, while Abbe numbers were about a quarter too high, and absorption near the edge was often only half the measured."}, "notes": ["The onsets share the error of HSE06's gap. In our tests on 13 compounds of Ru, Rh or Os without moments, to which it gave under 2.3 eV, HSE06's gap was always wider than the measured one, by 0.35 eV on average.", "Coordinates of k are in the reciprocal axes of the conventional cell.", "The remaining notes are on the crystal's structure and ground state.", "In an intermetallic compound, boride, carbide or silicide of a transition metal, the gap in r²SCAN can be too wide as well as too narrow."], "caution": "Some of these results are doubtful; see the notes after them.", "structure": {"cell": {"a": 6.124}, "sites": [["Ta", "4a", 0, 0, 0], ["Rh", "4c", 0.25, 0.25, 0.25], ["Cu", "4d", 0.75, 0.75, 0.75], ["Ga", "4b", 0.5, 0.5, 0.5]], "relaxed_in": "r²SCAN", "starting_structure": "a calculated one from the Open Quantum Materials Database"}, "values": {"refractive_index_at_long_wavelengths": 5.03, "electronic_permittivity": 25.3, "refractive_index_at_589_nm": 5.0, "abbe_number": null, "onset_of_direct_absorption_at_1_per_μm_eV": 1.48, "onset_above_band_gap_eV": 1.07, "onset_of_direct_absorption_at_10_per_μm_eV": 1.51, "direct_absorption_at_589_nm_per_μm": 85, "efficiency_of_an_ideal_solar_cell_0.5_μm_thick_by_direct_absorption_percent": 3.9}, "ground_state": {"method": "r²SCAN", "program": "dft", "energy_above_hull_meV_per_atom": 100, "magnetic_order": "none"}, "notes_on_the_results": {"notes": ["Every transition is moved up by 0.45 eV, which makes the least direct gap 1.48 eV, as in HSE06. The band gap in HSE06 is 0.41 eV, and without phonons nothing is absorbed between the two.", "The transition across r²SCAN's least direct gap, at a point near k = (0.73, 0.73, 0), is weak: its Kane energy 2|p|²/m is 0.80 eV, as a mean over polarisations. The first transition at that point whose mean Kane energy is 1 eV or more lies 1.39 eV higher. But absorption is strong just above that gap, so the transition across the least direct gap doesn't describe the edge.", "Up to 8 eV, the mean ε₂, smoothed by 0.1 eV, has peaks of 42 at 2.0 eV, 33 at 2.5 eV and 25 at 4.6 eV.", "Light of 589 nm lies above the direct gap, so the index there is the real part of a complex one, which we haven't tested and which can change fast with the wavelength. The index doesn't rise from 656 nm to 486, where it is 6.43 and 4.80, so it has no Abbe number.", "Sunlight (AM1.5G) offers 66.9 mA/cm² above the band gap of 0.41 eV, of which a film 500 nm thick on a mirror, with no reflection at its front, absorbs 29.6 by direct transitions. With only the radiative loss of a perfect absorber with that gap, a film's efficiency would be 3.9%. With so indirect a gap a real film also absorbs with a phonon's help, as silicon does, and could be far more efficient.", "Spin–orbit coupling, which is left out, narrows the least direct gap by 0.11 eV, and may move the onsets by as much.", "The remaining notes are on the crystal's structure and ground state.", "Spin–orbit coupling takes the ground state's density of states at the Fermi level from 0.00 to 0.05 per eV per atom."]}, "run_times": {"this_property": ["HSE06 single point with band energies (4 atoms, 7×7×7 k-mesh, bands at 4 k-points): 13 s on 16 vCPUs (AMD EPYC).", "r²SCAN single point with independent-particle optics (4 atoms, 8×8×8 k-mesh, 55 bands, k·p interpolation between the k-points): 23 s on 4 vCPUs (Intel Xeon).", "r²SCAN single point with independent-particle optics (4 atoms, 8×8×8 k-mesh, 1 k-point for the optics, 17 empty bands): 6 s on 4 vCPUs (AMD EPYC).", "Together these used 5.4 vCPU-minutes."]}}